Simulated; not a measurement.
{"formula": "TeO2", "space_group": "C2", "property": "lattice thermal conductivity", "of": {"temperature_K": 300}, "method": {"name": "the phonons' Boltzmann equation with three-phonon, four-phonon and isotope scattering, and wave-like tunnelling between branches, on forces from r²SCAN", "program": "The DFT code, phono3py 4.13 and FourPhonon 1.3, with our own scripts for the force constants", "known_error": "In our test of r²SCAN near 300 K on 7 crystals with such strongly damped phonons, it was typically a factor of 1.4 from the measured value, and mostly too low."}, "notes": ["The conductivity is a mean over directions, for the perfect lattice as it is at 0 K, whether or not that survives to this temperature.", "The force constants were fitted to the forces in 244 randomly displaced supercells, with Born charges found by perturbation theory with r²SCAN.", "The strongest bonds set the cubic forces' share, which says little of a loosely held atom.", "The carriers' medians are weighted by the heat that each mode carries, and that of the free path needn't be the product of the other two. These medians follow whichever modes still carry the heat, so more scattering can raise them.", "The carriers' speed along a direction is only its part that way, and the figures that name no direction are of the mean.", "Branches are counted from the lowest at each wavevector.", "The phonons' mesh has 2,002 wavevectors, and a listed mode's share of the heat is that of all its equivalent wavevectors together. The modes nearest Γ also stand for the longer waves that the mesh misses, so their shares, and those of the lowest frequencies, depend on the mesh. The four-phonon rates are sampled at random, so the lifetime and share of a mode that is scattered mostly that way can be far off.", "Tunnelling between branches is in the conductivity, and is left out of the shares of the heat and of the medians.", "An element's sites are numbered in the order in which the structure lists them.", "Wavevectors q are in the reciprocal axes of the conventional cell.", "The values leave out spin–orbit coupling.", "The remaining notes are on the crystal's structure and ground state.", "The gap in r²SCAN is typically 20 to 30% too narrow, by our tests."], "caution": "Some of these results are doubtful; see the notes after them.", "values": {"conductivity_W_per_m_K": 1.4, "conductivity_by_axis_W_per_m_K": {"a": 1.4, "b": 0.99, "c": 1.8}, "principal_conductivities_W_per_m_K": [0.99, 1.1, 2.1], "isotopically_pure_conductivity_W_per_m_K": 1.4, "conductivity_in_100_nm_grains_W_per_m_K": 1.3, "conductivity_by_axis_within_one_100_nm_grain_W_per_m_K": {"a": 1.3, "b": 0.8, "c": 1.6}, "frequency_below_which_heat_is_carried_in_100_nm_grains_cm-1": {"50%": 59, "90%": 342}, "percent_of_heat_by_the_lowest_three_branches_in_100_nm_grains": 64, "lattice_thermal_diffusivity_mm2_per_s": 0.69, "isochoric_heat_capacity_MJ_per_m3_K": 2.03, "heat_carriers": {"median_free_path_nm": 3.3, "median_speed_km_per_s": 2.0, "median_lifetime_ps": 1.7, "percent_of_heat_capacity_that_carries_half_the_heat": 3.4}, "heat_carriers_along_the_best_direction": {"median_speed_km_per_s": 1.7, "median_lifetime_ps": 1.1, "percent_of_heat_capacity_that_carries_half_the_heat": 3.9}, "heat_carriers_along_the_worst_direction": {"median_speed_km_per_s": 1.8, "median_lifetime_ps": 2.9, "percent_of_heat_capacity_that_carries_half_the_heat": 0.53}, "frequency_below_which_heat_is_carried_cm-1": {"50%": 50, "90%": 332}, "percent_of_heat_by_frequency_cm-1": {"0 to 100": 68, "100 to 200": 11, "200 to 300": 9, "300 to 400": 6, "400 to 500": 0, "500 to 600": 2, "over 600": 4}, "percent_of_heat_by_branch": {"1": 18, "2": 21, "3": 30, "4": 6, "5": 3, "6": 1, "7 to 18": 22}, "modes_that_carry_the_most_heat": [{"branch": 3, "at": "q = (0, 1/13, 0)", "equivalent_wavevectors": 2, "frequency_cm-1": 17, "speed_km_per_s": 3.0, "lifetime_ps": 79, "percent_of_heat": 5.0}, {"branch": 3, "at": "q = (1/7, 1/13, 0)", "equivalent_wavevectors": 4, "frequency_cm-1": 31, "speed_km_per_s": 3.8, "lifetime_ps": 14, "percent_of_heat": 2.6}, {"branch": 3, "at": "q = (0, 1/13, 1/11)", "equivalent_wavevectors": 4, "frequency_cm-1": 32, "speed_km_per_s": 4.2, "lifetime_ps": 7.4, "percent_of_heat": 1.7}, {"branch": 2, "at": "q = (0, 0, 1/11)", "equivalent_wavevectors": 2, "frequency_cm-1": 15, "speed_km_per_s": 2.6, "lifetime_ps": 33, "percent_of_heat": 1.6}, {"branch": 3, "at": "q = (1/7, 0, −1/11)", "equivalent_wavevectors": 2, "frequency_cm-1": 25, "speed_km_per_s": 3.5, "lifetime_ps": 16, "percent_of_heat": 1.4}, {"branch": 3, "at": "q = (1/7, 0, 0)", "equivalent_wavevectors": 2, "frequency_cm-1": 15, "speed_km_per_s": 2.7, "lifetime_ps": 19, "percent_of_heat": 1.1}, {"branch": 2, "at": "q = (1/7, 0, −1/11)", "equivalent_wavevectors": 2, "frequency_cm-1": 17, "speed_km_per_s": 2.2, "lifetime_ps": 31, "percent_of_heat": 1.1}, {"branch": 2, "at": "q = (0, 1/13, 1/11)", "equivalent_wavevectors": 4, "frequency_cm-1": 18, "speed_km_per_s": 2.3, "lifetime_ps": 16, "percent_of_heat": 1.1}], "heat_capacity_weighted_anharmonic_linewidth_percent_of_frequency": 7.1, "cubic_forces_at_classical_thermal_displacements_percent_of_harmonic": 15, "four_phonon_percent_of_heat_carrying_phonons_scattering": 18, "tunnelling_percent_of_conductivity": 21}, "measured": ["Measured on TeO2 (paratellurite, P41212): thermal conductivity 3 W/(m K) (single crystal).", "Measured on TeO2 (paratellurite, P41212): thermal conductivity 3 W/(m K) (in the basal plane)."], "structure": {"cell": {"a": 7.683, "b": 4.657, "c": 5.363, "beta": 95.55}, "sites": [["Te", "4c", 0.1365, 0, 0.2728], ["O", "2a", 0, 0.7901, 0], ["O", "2b", 0, 0.7952, 0.5], ["O", "4c", 0.1959, 0.214, 0.6871]], "relaxed_in": "r²SCAN", "starting_structure": "a calculated one from the Alexandria database"}, "ground_state": {"method": "r²SCAN", "program": "dft", "energy_above_hull_meV_per_atom": 35, "magnetic_order": "none"}, "notes_on_the_results": {"notes": ["The direction of the lowest principal value lies along b.", "The conductivity would be 24% higher without four-phonon scattering, and 4% lower in the relaxation-time approximation.", "Our own correction for the longest sound waves, which phono3py's mesh samples poorly, gives 7% of the conductivity.", "The grains' walls are taken to scatter every phonon. The conductivity in grains includes 0.30 W/(m K) of tunnelling, which was calculated again with the walls' scattering added to the modes' widths. The values by axis within one grain include tunnelling.", "Tunnelling isn't calculated again for the mean values without four-phonon scattering and with one isotope of each element, but is held at 0.30 W/(m K).", "By the fitted force constants, the lowest optical mode at Γ is 104 cm⁻¹, moving the atoms mostly along b, with 77% of its kinetic energy on Te and 23% on O (19% on O3); and the lowest mode of the waves that double the cell, at the zone-boundary point q = (1, 0, 0), is 24 cm⁻¹, moving the atoms mostly along c, with 87% of its kinetic energy on Te and 13% on O. Under 40 cm⁻¹ the fit can be off by tens of cm⁻¹, and can hide a weak instability. A mode can be low because its atoms are heavy, so these shares needn't show which atom is held most loosely.", "At 300 K its phonons are strongly damped. Heat then also shifts their frequencies, which is left out, and can change the value by a third or more.", "A separate calculation of its harmonic spectrum, by frozen waves, found no imaginary mode at its own wavevectors.", "The remaining notes are on the crystal's structure and ground state.", "The crystal lies 35 meV per atom above another structure of this formula, a measured one (COD 1520934) in space group P2_12_12_1.", "Another structure of this formula, a measured one (COD 1530871) in space group P4_32_12, lies 34 meV per atom below the crystal."]}, "run_times": {"this_property": ["Drawing of randomly displaced supercells: 1 s on 4 vCPUs (Intel Xeon).", "r²SCAN single point, 248 runs: from 5 s (18 atoms, 9 k-points) to 21 s (30 atoms, 16 k-points) on 4 vCPUs (AMD EPYC), summing to 41 min.", "r²SCAN DFPT permittivity and Born charges with their ground state (6 atoms, 90 k-points, further k-points of its own for the field's response): 20 s on 4 vCPUs (AMD EPYC).", "phono3py and FourPhonon, phonon Boltzmann transport with three-phonon scattering and randomly sampled four-phonon processes, after a fit of force constants to given forces (6 atoms, 2,002 three-phonon q-points): 5.1 min on 16 vCPUs (AMD EPYC).", "Together these used 4.1 vCPU-hours."]}}